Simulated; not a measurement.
{"formula": "Ba3Fe2WO9", "space_group": "P-3m1", "property": "magnetic ordering temperature, exchange couplings and magnons", "method": {"name": "r²SCAN linear response, with a classical Monte Carlo", "program": "The DFT code and UppASD 6.0.2", "known_error": "On insulators it came within a fifth of the measured ordering temperature for 10 of 16 in our first test, but within a quarter for only 3 of 11 in a second, where it gave 0.5 to 5 times the measured one."}, "notes": ["The spins are turned slightly, with all the electrons free to relax, and the energy is mapped on E = −Σ J e·e over pairs of unit vectors, so a positive J favours parallel spins.", "The magnons are from linear spin-wave theory without anisotropy.", "The response is on a k-mesh of 100 points, with 162 empty bands and a smearing of 0.05 eV.", "The response leaves out the U with which the crystal was relaxed.", "The Curie–Weiss temperature is much rougher than an ordering temperature, and can have the wrong sign where couplings compete.", "A coupling's neighbours are the number of such pairs that an atom of its first site has, on average.", "With the same couplings, quantum spins S would have mean-field and Curie–Weiss temperatures (S + 1)/S times as large as these classical ones.", "For Cr, Mn, Fe and Ni, r²SCAN's couplings are about 1.1 to 1.7 times too strong (judging by Alaei et al., arXiv:2504.15764). Classical spins order too low, which partly hides that in the temperature.", "The values leave out spin–orbit coupling.", "The remaining notes are on the crystal's structure and ground state.", "In our tests on oxides, the gap in r²SCAN with a U missed measured ones by 0.5 eV on average, and was about as often too wide as too narrow.", "r²SCAN+U can choose the wrong magnetic order, or give one to a crystal that really has none."], "structure": {"cell": {"a": 5.712, "c": 7.024}, "sites": [["Ba", "1a", 0, 0, 0], ["Ba", "2d", "1/3", "2/3", 0.3281], ["Fe", "2d", "1/3", "2/3", 0.8524], ["W", "1b", 0, 0, 0.5], ["O", "3e", 0.5, 0, 0], ["O", "6i", 0.1598, 0.8402, 0.6579]], "relaxed_in": "r²SCAN+U (U = 2.5 eV on Fe and 3 eV on W)", "starting_structure": "a calculated one from the Alexandria database"}, "values": {"neel_temperature_K": 458, "mean_field_temperature_K": 930, "curie_weiss_temperature_K": -939, "model_keeps_the_order": true, "magnon_bandwidth_meV": 102, "fastest_magnon_speed_km_per_s": 37, "slowest_magnon_speed_km_per_s": 15, "mean_spins_with_what_they_induce_μB": {"Fe": 4.72}, "chief_couplings": [{"pair": "Fe–Fe", "distance_Å": 3.9, "neighbours": 3, "spins": "opposed", "J_meV": -78.9}, {"pair": "Fe–Fe", "distance_Å": 5.71, "neighbours": 6, "spins": "parallel", "J_meV": -0.17}, {"pair": "Fe–Fe", "distance_Å": 8.25, "neighbours": 3, "spins": "opposed", "J_meV": -1.7}]}, "ground_state": {"method": "r²SCAN+U", "program": "dft", "energy_above_hull_meV_per_atom": 0, "magnetic_order": "antiferromagnetic"}, "notes_on_the_results": {"notes": ["In this calculation it is an insulator.", "All of one atom's couplings add up to: Fe +240 meV. In such a sum each counts as positive where it favours this order. The model fades them out between 7 and 14 Å, and each sum is of the faded ones, though the chief couplings are given whole. In the model, parallel spins lie 242 meV per spin above this order, with the structure held.", "In the model this order is stable against every small turn, so no spiral, canting or other order lies lower."]}, "run_times": {"this_property": ["r²SCAN single point (15 atoms, 100 k-points, spin-polarised, light settings): 16 s on 4 vCPUs (AMD EPYC).", "r²SCAN single point with exchange couplings (15 atoms, 100 k-points, spin-polarised): 92 s on 16 vCPUs (AMD EPYC).", "UppASD, classical Heisenberg Monte Carlo temperature scan with the model's ground state and spin waves (2 spins and 113 couplings per cell, supercells of some thousands of spins): 22 s on 16 vCPUs (AMD EPYC).", "Together these used 31 vCPU-minutes."]}}